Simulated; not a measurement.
{"formula": "CuNiCr2O8", "space_group": "C2/m", "property": "refractive index and optical absorption", "method": {"name": "r²SCAN+U by independent particles, moved to HSE06's gap, without excitons, local fields, phonons or spin–orbit coupling", "program": "dft", "known_error": "We have no test on magnets, and in our tests on 54 other crystals with direct gaps over 1.2 eV, it missed the refractive index measured below the gap by 3% on average."}, "notes": ["HSE06 can hold up moments and open a false gap in a compound that is really a metal, as many with one d electron or a mixed valence are.", "The onsets share the error of HSE06's gap. In our tests on 44 magnetic insulators of 3d metals, HSE06 missed the measured gap, mostly an edge of absorption, by 0.7 eV on average, and was usually too wide.", "The remaining notes are on the crystal's structure and ground state.", "r²SCAN binds monovalent Cu in oxides too weakly against divalent Cu and the metal, by about 0.1 eV for each Cu atom in our test against measurement. So it makes Cu₂O unstable against CuO and Cu, though the real one is stable.", "r²SCAN+U can choose the wrong magnetic order, or give one to a crystal that really has none."], "caution": "Some of these results are doubtful; see the notes after them.", "structure": {"cell": {"a": 8.109, "b": 5.484, "c": 6.305, "beta": 92.02}, "sites": [["Cu", "2a", 0, 0, 0], ["Ni", "2c", 0, 0, 0.5], ["Cr", "4i", 0.354, 0, 0.2566], ["O", "4i", 0.2321, 0, 0.0448], ["O", "4i", 0.244, 0, 0.4637], ["O", "8j", 0.0282, 0.2486, 0.7424]], "relaxed_in": "r²SCAN+U (U = 2.4 eV on Ni and 1 eV on Cr)", "starting_structure": "a calculated one, made by putting other elements into a structure from the Materials Project or the Crystallography Open Database and relaxing it with the learned potential PET-OMat"}, "values": {"refractive_index_at_long_wavelengths": 2.27, "electronic_permittivity": 5.17, "refractive_index_at_589_nm": 2.39, "refractive_index_at_589_nm_by_polarisation": {"along c": 2.32, "along b": 2.41, "along a": 2.43}, "birefringence_at_long_wavelengths": 0.087, "birefringence_at_589_nm": 0.112, "abbe_number": null, "onset_of_direct_absorption_at_1_per_μm_eV": 2.79, "onset_above_band_gap_eV": 0.28, "onset_of_direct_absorption_at_10_per_μm_eV": 3.71, "direct_absorption_at_589_nm_per_μm": 0, "efficiency_of_an_ideal_solar_cell_0.5_μm_thick_by_direct_absorption_percent": 4.6}, "ground_state": {"method": "r²SCAN+U", "program": "dft", "energy_above_hull_meV_per_atom": 2, "magnetic_order": "antiferromagnetic", "kind_of_order_is_decided_in_this_method": false}, "notes_on_the_results": {"notes": ["Every transition is moved up by 2.08 eV, which makes the least direct gap 2.74 eV, as in HSE06. The band gap in HSE06 is 2.52 eV, and without phonons nothing is absorbed between the two.", "The transition across r²SCAN+U's least direct gap is forbidden or nearly so: its Kane energy 2|p|²/m is under 0.01 eV. No transition at that point up to 3.0 eV higher has a mean Kane energy of 1 eV.", "Some polarisation reaches 1 per μm at 2.77 eV, but from 3.04 to 3.28 eV none does, and only at 3.43 eV do they all.", "Up to 10 eV, the mean ε₂, smoothed, has peaks of 0.31 at 2.9 eV, 3.4 at 4.1 eV, 6.4 at 5.4 eV and 7.0 at 6.6 eV.", "The mean index rises by 0.1034 from 656 to 486 nm, for an Abbe number of 13.4, which doesn't count, since the crystal absorbs at or near those wavelengths.", "Sunlight (AM1.5G) offers 6.0 mA/cm² above the band gap of 2.52 eV, of which a film 500 nm thick on a mirror, with no reflection at its front, absorbs 2.3. With only the radiative loss of a perfect absorber with that gap, a film's efficiency would be 4.6%. That is as uncertain as the absorption near the edge.", "The shift exceeds the gap that it corrects, so the strength of the absorption near the edge is uncertain. Where that absorption is strong, the index is uncertain too, even at long wavelengths. In a magnet one shift for all transitions is crude, and those within an ion's own shell, which colour many such crystals, are missing.", "A weaker band lies below the main absorption, and the onset at 1 per μm may be either's.", "The remaining notes are on the crystal's structure and ground state.", "The magnetic order is undecided, since the lowest states are too close to rank with confidence.", "The gap depends on the order: in r²SCAN+U and on the same k-points, another state, with a net moment of 1.0 μB per formula unit, has a gap that is 0.10 eV narrower.", "The crystal has moments on Cu, which has no U, and in our tests on such compounds the gap in r²SCAN+U was typically a third of HSE06's."]}, "run_times": {"this_property": ["HSE06 single point with band energies (24 atoms, 24 k-points, bands at 1 k-point, spin-polarised): 4.0 min on 16 vCPUs (AMD EPYC).", "r²SCAN+U single point with independent-particle optics, 2 runs (24 atoms, 144 k-points, spin-polarised): 34 s (1 k-point for the optics, 60 empty bands) and 22 min (95 empty bands) on 16 vCPUs (AMD EPYC).", "Together these used 7.0 vCPU-hours."]}}